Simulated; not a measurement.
{"material": "amorphous Sb₄₀Se₃₁Te₂₉", "family": "selector and phase-change alloys", "design": {"base": "Sb", "second": "Te", "second_percent": 29, "third": "Se", "third_percent": 31, "fourth": null, "fourth_percent": 0}, "nominal_atomic_percent": {"Sb": 40.0, "Se": 31.0, "Te": 29.0}, "method": "One cell of this glass, which learned potentials quenched from the melt and DFT then relaxed. One cell's values scatter about the glass's. The melts were cooled under a load, which was chosen to bring six trial glasses near their measured densities. So fast a quench leaves more disorder than a real glass has, and the composition may really crystallise or unmix. VASP then calculated the cells in r²SCAN+rVV10 at one k-point, without spin. A cell counts as relaxed if no force is over 0.15 eV/Å. A learned potential proposes how the ions follow a strain or a field, and directions in which it slides are pinned. That can leave one cell's modulus a fifth too high. The moduli are Voigt's averages, an upper bound. Neighbours are counted within 0.4 Å of the sum of their covalent radii but not across four-membered rings, and their means are over the atoms. The mean bond length averages each kind of bond's median. The formation energy is from the elements' crystals and molecules, whose runs had their own cutoff and k-meshes, with no correction. The electrons' responses are plain r²SCAN's. The spectrum is of independent electrons on a finer mesh, with the empty bands raised by HSE06's shift. Tauc's line is fitted where α is 100,000 to 400,000 per cm. The index is at 1550 nm, from that spectrum alone. The index leaves out the defects' absorption, below the Tauc gap or under 0.25 eV in r²SCAN. A nearly gapless cell's index can be a fifth from the others'.", "check_against_measurements": {"summary": "Against measurements on chalcogenide films and glasses, this method's mean error, and its root-mean-square error in a change, were: density 3% low and 4% (32 cases, and 1 with no value); Young's modulus 14% low and 20% (32 cases); index 7% high and 11% (18 cases); dielectric constant κ 4% high and 24% (8 cases, and 2 with no value); Tauc gap 22% low and 29% (27 cases). Over amorphous materials of all sorts, they were 1% high and 2% for 50 bond lengths, and 1% high and 13% for 53 coordination numbers. Between like materials the Tauc gap did no better than predicting no change. There were too few cases to judge dielectric constant κ. No formation energy or thermal conductivity was compared.", "properties": {"density": {"bar": "met", "least_change_taken_as_resolved": "10%"}, "Young's modulus": {"bar": "missed, with an error in a change of 20%, against a bar of 13% and 44% for predicting no change", "least_change_taken_as_resolved": "22%"}, "refractive index": {"bar": "missed, with an error in a change of 11%, against a bar of 3.5% and 22% for predicting no change", "least_change_taken_as_resolved": "13%"}, "mean bond length": {"bar": "missed, with an error in a change of 2.7% among films, against a bar of 2% and 22% for predicting no change", "least_change_taken_as_resolved": "4%"}, "mean coordination number": {"bar": "missed, with an error in a change of 13% (15% among films), against a bar of 10% and 69% for predicting no change", "least_change_taken_as_resolved": "17%"}}, "failed": {"Tauc gap, between like materials": "an error in a change of 29%, against a bar of 9% and 24% for predicting no change"}}, "atoms_in_the_cell": {"Sb": 40, "Se": 31, "Te": 29}, "density_g_per_cm3": 5.534, "youngs_modulus_gpa": 20.354, "mean_coordination": 2.6, "mean_bond_length_angstrom": 2.774, "formation_energy_ev_per_atom": -0.1, "static_dielectric_constant": 38.355, "refractive_index": 4.264, "tauc_gap_ev": 0.84, "bulk_modulus_gpa": 17.438, "shear_modulus_gpa": 7.796, "electronic_dielectric_constant": 15.856, "hse06_gap_between_levels_at_gamma_ev": 1.18, "failures": [], "structure_from_the_learned_potential": {"cubic_cell_side_angstrom": 14.682, "positions_angstrom": {"Sb": [[7.019, 3.387, 6.752], [3.149, 4.078, 10.481], [2.756, 3.906, 6.647], [2.442, 5.636, 14.199], [1.577, 14.053, 0.908], [14.632, 6.785, 6.214], [6.12, 8.74, 6.877], [6.71, 4.009, 13.213], [10.727, 8.635, 13.135], [5.483, 10.848, 3.795], [11.421, 2.679, 10.214], [14.583, 8.183, 12.187], [1.698, 12.821, 5.921], [12.088, 9.699, 6.014], [4.29, 1.614, 3.857], [8.419, 5.928, 1.319], [13.756, 4.148, 9.259], [5.77, 0.947, 11.157], [5.819, 13.704, 1.087], [9.093, 11.097, 2.8], [9.326, 0.626, 13.071], [4.458, 6.939, 3.802], [1.378, 9.929, 8.126], [12.657, 14.67, 7.443], [12.525, 5.455, 14.494], [3.191, 10.951, 14.022], [4.536, 11.25, 10.116], [11.471, 3.437, 5.779], [11.641, 12.344, 14.663], [9.313, 6.884, 5.913], [6.92, 8.107, 10.787], [12.86, 10.373, 1.816], [5.245, 8.148, 0.398], [8.183, 1.866, 3.159], [4.452, 0.04, 7.888], [0.829, 2.107, 12.975], [8.459, 11.596, 11.469], [0.581, 2.282, 3.659], [11.878, 1.383, 2.125], [12.271, 11.233, 10.059]], "Se": [[1.208, 5.27, 11.95], [5.021, 4.377, 5.395], [13.933, 3.219, 6.803], [11.667, 11.384, 3.977], [11.013, 1.057, 4.571], [12.449, 6.518, 12.066], [0.455, 12.346, 8.212], [9.486, 9.407, 6.381], [6.418, 11.118, 1.331], [8.315, 2.466, 11.49], [3.508, 7.76, 13.175], [10.598, 1.736, 7.79], [9.52, 10.941, 14.041], [5.881, 2.169, 1.861], [5.031, 2.569, 8.813], [12.995, 10.162, 12.918], [6.145, 10.057, 12.36], [2.042, 0.606, 6.413], [8.365, 4.12, 4.44], [3.942, 13.541, 13.908], [3.787, 8.094, 6.029], [7.312, 6.531, 7.616], [1.192, 11.424, 0.915], [7.121, 13.911, 13.06], [4.803, 8.562, 9.295], [4.477, 2.52, 12.997], [3.383, 8.706, 2.17], [7.095, 14.355, 8.888], [8.563, 6.511, 13.51], [2.636, 5.728, 8.45], [0.217, 14.294, 13.331]], "Te": [[11.153, 8.162, 1.354], [3.359, 14.117, 10.501], [1.619, 5.39, 4.371], [0.883, 1.977, 9.934], [11.23, 6.068, 7.892], [7.297, 11.822, 8.742], [11.038, 12.327, 7.594], [13.682, 8.72, 9.235], [1.839, 10.884, 11.548], [12.809, 2.771, 13.383], [3.819, 13.497, 3.243], [10.347, 13.789, 10.799], [9.751, 13.654, 1.711], [14.102, 14.308, 3.004], [2.134, 2.572, 1.362], [7.682, 12.287, 4.875], [4.147, 11.765, 7.021], [0.155, 7.019, 0.554], [0.641, 9.429, 5.381], [12.389, 7.142, 4.523], [6.497, 0.809, 5.564], [5.534, 5.374, 1.117], [13.042, 3.897, 2.854], [9.62, 4.898, 9.802], [10.022, 9.474, 10.185], [13.263, 0.016, 10.227], [5.782, 5.455, 10.965], [9.406, 3.233, 0.822], [7.04, 8.288, 3.778]]}}, "structure_relaxed_by_dft": {"cubic_cell_side_angstrom": 14.898, "positions_angstrom": {"Sb": [[7.151, 3.37, 6.758], [3.185, 4.145, 10.631], [2.93, 3.914, 6.84], [2.211, 5.662, 14.216], [1.597, 14.45, 0.942], [0.003, 6.887, 6.352], [6.475, 8.749, 6.911], [6.874, 4.155, 13.311], [10.867, 8.947, 13.23], [5.6, 10.976, 3.811], [11.652, 2.542, 10.307], [14.787, 8.494, 12.233], [1.761, 12.991, 5.926], [12.354, 9.898, 6.057], [4.385, 1.586, 3.91], [8.47, 5.925, 1.322], [13.95, 4.107, 9.357], [5.722, 1.045, 11.291], [5.851, 13.85, 1.063], [9.222, 11.307, 2.811], [9.345, 0.664, 13.265], [4.628, 7.037, 3.879], [1.572, 10.089, 8.278], [12.883, 14.815, 7.512], [12.573, 5.72, 14.421], [2.884, 11.107, 14.459], [4.377, 11.249, 10.327], [11.715, 3.359, 5.927], [11.974, 12.495, 0.136], [9.779, 6.882, 6.049], [7.009, 8.355, 11.15], [12.987, 10.34, 1.92], [5.21, 8.178, 0.351], [8.26, 1.826, 3.196], [4.513, 14.857, 7.969], [0.863, 2.291, 13.127], [8.459, 11.819, 11.739], [0.589, 2.415, 3.872], [12.112, 1.435, 2.276], [12.343, 11.76, 10.142]], "Se": [[1.151, 5.539, 11.872], [5.129, 4.428, 5.514], [14.119, 2.976, 6.994], [11.863, 11.546, 4.006], [11.208, 1.049, 4.687], [12.586, 6.801, 12.055], [0.584, 12.485, 8.244], [9.837, 9.42, 6.508], [6.615, 11.315, 1.365], [8.407, 2.519, 11.64], [3.417, 7.81, 13.43], [10.786, 1.627, 7.917], [9.825, 11.251, 14.261], [5.977, 2.169, 1.93], [5.029, 2.561, 8.959], [13.085, 10.358, 13.088], [5.651, 10.219, 12.513], [2.057, 0.586, 6.301], [8.491, 4.075, 4.502], [3.958, 13.539, 14.139], [4.108, 8.057, 6.214], [7.677, 6.572, 7.676], [0.915, 11.862, 1.102], [7.173, 14.171, 13.272], [5.171, 8.659, 9.326], [4.453, 2.571, 13.061], [3.47, 8.759, 2.241], [7.078, 14.458, 8.923], [8.697, 6.38, 13.707], [2.63, 5.766, 8.56], [0.249, 14.727, 13.547]], "Te": [[11.126, 8.316, 1.353], [3.467, 14.182, 10.624], [1.692, 5.407, 4.562], [1.046, 2.089, 10.154], [11.572, 6.196, 8.192], [7.065, 11.928, 9.113], [11.142, 12.509, 7.644], [14.04, 8.984, 9.393], [1.555, 11.214, 12.004], [13.048, 3.023, 13.471], [3.908, 13.692, 3.239], [10.25, 13.893, 10.951], [10.011, 13.855, 1.779], [14.354, 14.658, 3.034], [2.254, 2.708, 1.642], [7.781, 12.388, 4.951], [4.224, 11.939, 6.932], [0.013, 7.058, 0.483], [0.858, 9.463, 5.572], [12.748, 7.387, 4.536], [6.656, 0.781, 5.646], [5.568, 5.429, 1.077], [13.223, 3.974, 3.039], [9.892, 4.799, 9.913], [10.111, 9.857, 10.354], [13.628, 14.715, 10.204], [5.873, 5.697, 11.15], [9.439, 3.259, 0.886], [7.177, 8.446, 3.743]]}}, "run_times": ["melt and quench on a learned NEP in LAMMPS, and an anneal on PET-MAD-S 1.6, 6 runs (100 atoms): 837 to 2,028 s each on 4 vCPUs (AMD EPYC, Intel Xeon).", "r²SCAN+rVV10 relaxation in VASP, 5 runs (100 atoms): 741 to 2,403 s each on 16 vCPUs (AMD EPYC, Intel Xeon).", "r²SCAN response to a field in VASP, 2 runs (100 atoms): 2,993 to 20,993 s each on 16 vCPUs (AMD EPYC).", "r²SCAN+rVV10 force constants in VASP, 2 runs (100 atoms): 716 to 1,080 s each on 16 vCPUs (AMD EPYC).", "r²SCAN+rVV10 elastic constants in VASP, 5 runs (100 atoms): 1,078 to 1,987 s each on 16 vCPUs (AMD EPYC).", "HSE06 levels in VASP, 3 runs (100 atoms): 226 to 389 s each on 16 vCPUs (AMD EPYC, Intel Xeon).", "r²SCAN optical spectrum in VASP, 3 runs (100 atoms): 738 to 1,004 s each on 16 vCPUs (AMD EPYC).", "r²SCAN response to a field in VASP, with no result: 5,368 s on 16 vCPUs (Intel Xeon)."]}